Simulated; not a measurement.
{"formula": "Ba2PdNbO6", "space_group": "Fm-3m", "property": "altermagnetism and spin splitting", "method": {"name": "r²SCAN", "program": "dft", "known_error": "Its classing of a given order agreed with a second analysis for all 137 antiferromagnets in our tests, so it is as sure as the calculated order and structure."}, "notes": ["These values belong to the calculated collinear order, which may well not be the real one, and another order would have others.", "The remaining notes are on the crystal's structure and ground state.", "Without a U, r²SCAN can turn an insulating oxide or halide with moments into a metal.", "r²SCAN can give a metal moments that are too large, or that the real one lacks, and can choose the wrong order."], "caution": "The crystal's structure or ground state is in some doubt; see the notes after the results.", "values": {"is_altermagnet": false, "largest_spin_moment_within_a_sphere_μB": 0.65}, "structure": {"cell": {"a": 8.189}, "sites": [["Ba", "8c", 0.25, 0.25, 0.25], ["Pd", "4a", 0, 0, 0], ["Nb", "4b", 0.5, 0.5, 0.5], ["O", "24e", 0.2576, 0, 0]], "relaxed_in": "r²SCAN", "starting_structure": "a calculated one from the Alexandria database"}, "ground_state": {"method": "r²SCAN", "program": "dft", "energy_above_hull_meV_per_atom": 45, "magnetic_order": "antiferromagnetic"}, "notes_on_the_results": {"notes": ["In the calculated order, spins are opposed in 2/3 of the Pd–Pd pairs at 5.79 Å and in none at 8.19 Å. The real crystal's pattern can be another.", "It isn't an altermagnet, since a translation takes one spin's atoms to the other's, which makes the two spins' bands the same at every k-point. None of the orders that were searched is one.", "The remaining notes are on the crystal's structure and ground state.", "The Pd ions lie on a symmetry axis and, by a rough count from the net moment, may have their d level partly filled, and no run started from a Jahn–Teller distortion that alternates from ion to ion. So r²SCAN could have missed a gap that needs such a distortion, or an order of the orbitals or charges."]}}